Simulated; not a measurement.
{"formula": "Nd2ZnMnO6", "space_group": "C2/m", "property": "refractive index and optical absorption", "method": {"name": "r²SCAN+U by independent particles, moved to HSE06's gap, without excitons, local fields, phonons or spin–orbit coupling", "program": "our DFT code", "known_error": "We have no test on magnets or with 4f electrons held in the core, and in our tests on 54 other crystals with direct gaps over 1.2 eV, it missed the refractive index measured below the gap by 3% on average."}, "notes": ["In a magnet one shift for all transitions is crude, and those within an ion's own shell, which colour many such crystals, are missing. The 4f electrons of Nd are held in the core, so every transition from or to them is missing, and the real crystal can absorb light below these onsets.", "The onsets share the error of HSE06's gap. In our tests on 44 magnetic insulators of 3d metals, HSE06 missed the measured gap, mostly an edge of absorption, by 0.7 eV on average, and was usually too wide.", "The remaining notes are on the crystal's structure and ground state.", "Nd is calculated as trivalent, with its 4f electrons held in the core, so their moment and levels are left out. Its PAW file is pslibrary's, regenerated with an added f projector that was set by agreement with VASP.", "In our tests on oxides, the gap in r²SCAN with a U missed measured ones by 0.5 eV on average, and was about as often too wide as too narrow.", "r²SCAN+U can choose the wrong magnetic order, or give one to a crystal that really has none."], "values": {"refractive_index_at_long_wavelengths": 2.28, "electronic_permittivity": 5.2, "refractive_index_at_589_nm": 2.37, "refractive_index_at_589_nm_by_polarisation": {"at 38° from a": 2.35, "at 12° from b": 2.36, "along c": 2.41}, "birefringence_at_long_wavelengths": 0.056, "birefringence_at_589_nm": 0.06, "abbe_number": 18, "onset_of_direct_absorption_at_1_per_μm_eV": 3.71, "onset_above_band_gap_eV": 0.22, "onset_of_direct_absorption_at_10_per_μm_eV": 3.95, "direct_absorption_at_589_nm_per_μm": 0, "efficiency_of_an_ideal_solar_cell_0.5_μm_thick_by_direct_absorption_percent": 0.5}, "structure": {"cell": {"a": 9.447, "b": 5.396, "c": 5.516, "beta": 124.97}, "sites": [["Nd", "4i", 0.2491, 0, 0.7381], ["Zn", "2a", 0, 0, 0], ["Mn", "2d", 0, 0.5, 0.5], ["O", "4i", 0.2621, 0, 0.1758], ["O", "8j", 0.0492, 0.2566, 0.3109]], "relaxed_in": "r²SCAN+U (U = 1.7 eV on Mn)", "starting_structure": "a calculated one from the Alexandria database"}, "ground_state": {"method": "r²SCAN+U", "program": "our DFT code", "energy_above_hull_meV_per_atom": 0, "magnetic_order_without_4f_moments": "antiferromagnetic"}, "notes_on_the_results": {"notes": ["Every transition is moved up by 1.14 eV, which makes the least direct gap 3.67 eV, as in HSE06. The band gap in HSE06 is 3.49 eV, and without phonons nothing is absorbed between the two.", "The transition across r²SCAN+U's least direct gap is weak: its Kane energy 2|p|²/m is 0.32 eV, as a mean over polarisations. The first transition at that point whose mean Kane energy is 1 eV or more lies 1.95 eV higher.", "Some polarisation reaches 1 per μm at 3.68 eV, and at 3.80 eV all of them do, a spread of 0.12 eV. The first polarisation lies at 8° from c and the last at 54° from b, 80° apart.", "Up to 11 eV, the mean ε₂, smoothed by 0.1 eV, has peaks of 6.3 at 4.6 eV, 5.1 at 6.3 eV and 6.7 at 8.9 eV."]}, "run_times": {"this_property": ["Our DFT code, HSE06 single point (20 atoms, 32 k-points, spin-polarised): 4.6 min on 16 vCPUs (Intel Xeon).", "Our DFT code, r²SCAN+U single point with independent-particle optics (20 atoms, 192 k-points, 169 bands, k·p interpolation between the k-points, spin-polarised): 93 s on 16 vCPUs (AMD EPYC).", "Our DFT code, r²SCAN+U single point with independent-particle optics (20 atoms, 192 k-points, 1 k-point for the optics, 60 empty bands, spin-polarised): 1.9 min on 16 vCPUs (Intel Xeon).", "Together these used 2.1 vCPU-hours."]}}